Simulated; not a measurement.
{"subject": "a clean grain boundary", "material": "Al (fcc)", "boundary": "Σ3 (111)[1-10] symmetric tilt boundary", "method": "Plane-wave PAW DFT in our DFT code, at 0 K, without vibrations or spin–orbit coupling. The cell is a periodic bicrystal of 12 atoms, with two equivalent boundaries about 14 Å apart. r²SCAN relaxed its atoms (to 0.01 eV/Å, from a shaken start in place of the program's test for saddles) and its third vector, with the other two held at r²SCAN's bulk lattice. The boundary's energy is the bicrystal's excess over the perfect crystal, on the same k-points in the plane. The work of separation is the energy to part one boundary into two faces in the same repeat, so it has no plastic work and no larger reconstruction. The faces are as the cut leaves them, and may keep part of the boundary. r²SCAN relaxed the faces on a coarser mesh, and their energy is on the bicrystal's. The values in PBEsol and RPBE are single points on r²SCAN's structures, scaled evenly to each method's own bulk volume. The bicrystal's mesh has 2187 k-points, a Gaussian smearing of 0.15 eV is extrapolated to none, and the smooth cutoff's middle is 450 eV in r²SCAN, 450 eV in PBEsol and 450 eV in RPBE. The search for lower electronic states was on for these energies.", "search": "Potentials only proposed the structures. 4,520 trials, many with annealing, varied the grains' slide and the boundary's number of atoms, in repeats of up to 8 coincidence cells. Most ran on the learned potential NEP89, and the learned potential PET-MAD ranked the best. The first two searches, which were independent, ended on the same energy. No other form came close on the potential, and r²SCAN relaxed this one. The cut is the weakest that the potential found among 4 flat and wavy ones.", "lab_check": "This sort missed its lab check, of clean boundaries in metals. The median of three of our higher-energy boundaries stood for a polycrystal. The energies were measured hot, and ours are at 0 K. Works of separation are unchecked.", "our_tests": "These are of samples from all our crystals. Of 62 boundaries searched again, about three times as long and from other seeds, 4 fell by 3 to 5% in energy and no other by over 1%. In 30, grains 1.7 times as thick changed the energy by 1.3% on average (at most 6.5%), and the excess volume by 0.03 Å (10% of its mean). Relaxing 13 again, with no symmetry and the program's own tolerances and test for saddles, left 12 within 0.5%, while one grain of the other transformed. On six, VASP's r²SCAN was within 3% of our DFT code's in the work of separation, and in the energy within 4%, or 0.003 J/m² for a twin of 0.02.", "doubts": ["Some of these results are doubtful; see the notes after them."], "geometry": {"relation": "The upper grain is the lower one turned by 180° about the boundary's normal.", "disorientation_deg": 60.0, "lower_grain's_directions": {"x": "[1-10]", "y": "[11-2]"}, "r²SCAN_lattice_constants_A": [3.995, 3.995, 3.995], "in_series": ["symmetric tilt about [1-10], at 109.5° (the tilt angle, which is 0° on (001))", "symmetric tilt about [11-2], at 180.0° (the tilt angle, which is 0° on (1-10))", "twist on (111), at 60.0° (the twist angle)", "the misorientation of the (111) twin, on other planes through [1-10], at 0.0° (the plane's inclination to (111))"]}, "boundary_energy_J_m2": {"r²SCAN": 0.067, "PBEsol": 0.056, "RPBE": 0.054}, "work_of_separation_J_m2": {"r²SCAN": 1.82, "PBEsol": 1.91, "RPBE": 1.47}, "agreement": "The methods agree on the sign of the boundary's energy, and span 19% of r²SCAN's value. The methods agree on the sign of the work of separation, and span 24% of r²SCAN's value.", "r²SCAN_form": {"about": "A bond joins atoms within 3.41 Å. An atom is disturbed if its nearest shells, of twelve or more atoms, lie, as a root mean square, over a tenth of the shortest bond from their places in either grain. A hole's radius is the distance from its middle to the nearest nucleus. Counts are for one boundary.", "excess_volume_A3_per_A2": 0.02, "repeat_in_coincidence_cells": 1, "repeat's_area_A2": 6.9, "the_boundary's_plane_is": "a mirror", "disturbed_atoms_per_nm2": 14.5, "net_bonds_missing_per_nm2": 0.0, "bonds_cut_in_separation_per_nm2": 43.4, "shortest_distances_A": {"bicrystal": {"Al–Al": 2.82}, "bulk": {"Al–Al": 2.82}}, "roomiest_hole's_radius_A": {"bicrystal": 2.0, "bulk": 2.0}}, "r²SCAN_sites": {"about": "The 2 most disturbed of the boundary's unlike sites, and then the bulk's.", "columns": ["element", "height_over_the_boundary_A", "in_each_repeat", "bonds", "shortest_bond_A", "mean_bond_A", "voronoi_volume_A3"], "rows": [["Al", 0.0, 1, 12, 2.82, 2.83, 16.1], ["Al", 2.33, 2, 12, 2.82, 2.83, 16.0], ["Al", "bulk", null, 12, 2.82, 2.82, 15.9]]}, "r²SCAN_structure": {"about": "The relaxed bicrystal, in Cartesian Å. One boundary lies at z = 13.86, and the other at about 0.", "cell": [[2.825, 0.0, 0.0], [1.412, 2.446, 0.0], [0.0, 0.0, 27.727]], "atoms": ["Al 0.71 1.22 0.00", "Al 2.12 0.41 2.33", "Al 2.12 2.04 4.63", "Al 0.71 1.22 6.93", "Al 2.12 0.41 9.24", "Al 2.12 2.04 11.54", "Al 0.71 1.22 13.86", "Al 2.12 2.04 16.19", "Al 2.12 0.41 18.49", "Al 0.71 1.22 20.80", "Al 2.12 2.04 23.10", "Al 2.12 0.41 25.40"]}, "notes_on_the_results": {"doubts": ["So small an energy is sensitive to the k-points. "]}, "run_times": ["search for the boundary's low forms, on the learned potential NEP89 (in LAMMPS) and the learned potential PET-MAD, 2 runs: 439 to 496 s each on 16 vCPUs (AMD EPYC).", "r²SCAN relaxation of the bulk, in our DFT code (1 atoms): 8 s on 16 vCPUs (AMD EPYC).", "r²SCAN relaxation of one form of the boundary, with single points of it and of the perfect crystal, in our DFT code (12 atoms): 36 s on 8 vCPUs (AMD EPYC).", "search for the boundary's lowest vacancy and self-interstitial, on the search's potentials (144 atoms): 92 s on 16 vCPUs (Intel Xeon).", "r²SCAN relaxation of the boundary's supercell, in our DFT code, 2 runs (144 atoms): 9 to 23 s each on 16 vCPUs (AMD EPYC).", "search for the weakest cut, on the learned potential PET-MAD (12 atoms): 12 s on 16 vCPUs (AMD EPYC).", "r²SCAN relaxation and single point of the cleaved cell, in our DFT code (12 atoms): 30 s on 8 vCPUs (AMD EPYC).", "r²SCAN single points of the bicrystal and the perfect crystal, in our DFT code (12 atoms): 44 s on 8 vCPUs (AMD EPYC).", "PBEsol relaxation of the bulk, in our DFT code (1 atoms): 8 s on 16 vCPUs (AMD EPYC).", "PBEsol single points of the bicrystal and the perfect crystal, in our DFT code (12 atoms): 25 s on 8 vCPUs (AMD EPYC).", "PBEsol single point of the cleaved cell, in our DFT code (12 atoms): 18 s on 8 vCPUs (AMD EPYC).", "RPBE relaxation of the bulk, in our DFT code (1 atoms): 9 s on 16 vCPUs (AMD EPYC).", "RPBE single points of the bicrystal and the perfect crystal, in our DFT code (12 atoms): 27 s on 8 vCPUs (AMD EPYC).", "RPBE single point of the cleaved cell, in our DFT code (12 atoms): 23 s on 8 vCPUs (AMD EPYC)."]}